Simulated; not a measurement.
{"formula": "NaAsF6", "space_group": "R-3", "property": "surface energy and band edges", "of": {"face": "(0 1 -1 2)", "termination": "F, with 2 F at 1.11 Å beneath it as cut"}, "method": {"name": "r²SCAN on a slab, with HSE06 for the band edges that are marked so", "program": "dft", "known_error": "In our tests on ten faces, ionisation energies were on average 0.4 eV off in HSE06 and 0.8 in r²SCAN, and up to 1.1 and 1.7 too low (MgO), and seven faces' affinities 0.3 and 0.4 eV off on average, and up to 0.9 and 1.2; the surface energy is untested."}, "notes": ["The band edges are the crystal's own, and leave out the face's states in the gap.", "The cut breaks 7.0 Na–F (2.29 Å) bonds per nm², for the two new faces together.", "The slab is bare and stoichiometric. A learned potential (PET-OMat) chose its cut and starting positions, from which r²SCAN relaxed it, with its middle held. A reconstruction may have been missed.", "The remaining notes are on the crystal's structure and ground state.", "The gap of a halide in r²SCAN is typically 25 to 35% too narrow, by our tests."], "caution": "Some of these results are doubtful; see the notes after them.", "structure": {"cell": {"a": 5.154, "c": 14.157}, "sites": [["Na", "3a", 0, 0, 0], ["As", "3b", 0, 0, 0.5], ["F", "18f", 0.0112, 0.2806, 0.571]], "relaxed_in": "r²SCAN", "starting_structure": "a calculated one from the Materials Project", "slab": {"atoms": 40, "thickness_A": 18.9, "surface_cell": {"a": 5.15, "b": 5.58, "gamma": 90.0}}}, "values": {"surface_energy_J_per_m2": 0.14, "ionisation_energy_eV": 10.45, "electron_affinity_eV": 3.77, "ionisation_energy_hse06_eV": 11.68, "electron_affinity_hse06_eV": 3.4, "gap_at_face_eV": 6.53, "filled_surface_states_above_valence_top_eV": 0.16, "tensile_surface_stress_averaged_over_directions_N_per_m": 0.1, "outer_atoms_move_out_from_slab_middle_A": {"F": 0.03}}, "ground_state": {"method": "r²SCAN", "program": "dft", "energy_above_hull_meV_per_atom": 0, "magnetic_order": "none"}, "notes_on_the_results": {"notes": ["The face is weakly bound and r²SCAN lacks long-range dispersion forces, so its surface energy may be too low.", "The gap is wider than any in our tests, so the band edges may be off by more than in those."]}, "run_times": {"this_property": ["The learned potential PET-OMat, first guess at the structure, which DFT may not use (8 atoms): 9 s on 4 vCPUs (AMD EPYC).", "The learned potential PET-OMat, screening and relaxations of candidate slabs, 3 runs (at most 128 atoms): from 72 s (1 face) to 9.9 min (14 faces) on 16 vCPUs (AMD EPYC), summing to 13 min.", "r²SCAN relaxation in a fixed cell, 6 runs (cell with vacuum): from 9 s (24 atoms, 12 k-points, 4 steps) to 39 s (80 atoms, 8 k-points, 5 steps) on 16 vCPUs (AMD EPYC), summing to 2.3 min.", "r²SCAN single point, 6 runs: from 8 s (8 atoms, 108 k-points) to 25 s (24 atoms, 16 k-points, cell with vacuum) on 4 vCPUs (AMD EPYC), summing to 90 s.", "r²SCAN single point, 6 runs (cell with vacuum): from 10 s (32 atoms, 12 k-points) to 31 s (80 atoms, 12 k-points) on 16 vCPUs (AMD EPYC), summing to 1.7 min.", "r²SCAN single point with band energies, 3 runs (cell with vacuum): from 32 s (40 atoms, 16 k-points, bands at 38 k-points) to 71 s (80 atoms, 12 k-points, bands at 29 k-points) on 16 vCPUs (AMD EPYC), summing to 2.4 min.", "r²SCAN single point with band energies (8 atoms, 4×4×4 k-mesh, bands at 1 k-point): 5 s on 4 vCPUs (AMD EPYC).", "HSE06 single point (8 atoms, 4×4×4 k-mesh): 9 s on 16 vCPUs (AMD EPYC).", "HSE06 single point, 3 runs (cell with vacuum): from 31 s (24 atoms, 9 k-points) to 47 s (48 atoms, 6 k-points) on 16 vCPUs (AMD EPYC), summing to 1.9 min.", "Together these used 5.9 vCPU-hours.", "These runs were for 3 cuts of its faces together."]}}